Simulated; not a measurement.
{"formula": "Sn2O(CN2)", "space_group": "Pccn", "property": "band gap under pressure", "method": {"name": "r²SCAN, from cells of slightly less and more volume with the shape and atoms relaxed, at 0 K", "program": "dft", "known_error": "In our tests of r²SCAN on nine mostly stiff crystals without moments, the gap's dE/d ln V was on average 1.0 eV from the measured one and its dE/dP 7 meV per GPa, though a soft crystal's error per GPa can be many times that."}, "notes": ["The slopes leave out spin–orbit coupling, which can change them.", "The remaining notes are on the crystal's structure and ground state.", "The gap in r²SCAN is typically 20 to 30% too narrow, by our tests."], "values": {"gap_slope_with_pressure_meV_per_GPa": -261, "gap_slope_with_log_volume_eV": 5.84, "least_direct_gap_slope_with_log_volume_eV": 4.94, "hydrostatic_bulk_modulus_GPa": 22.4}, "structure": {"cell": {"a": 5.46, "b": 13.506, "c": 5.561}, "sites": [["Sn", "8e", 0.0476, 0.1505, 0.4651], ["C", "4a", 0, 0, 0], ["O", "4c", 0.25, 0.25, 0.2504], ["N", "8e", 0.1231, 0.0665, 0.0874]], "relaxed_in": "r²SCAN", "starting_structure": "a calculated one from the Materials Cloud three-dimensional crystals database, as copied in the data set Massive Atomic Diversity"}, "ground_state": {"method": "r²SCAN", "program": "dft", "energy_above_hull_meV_per_atom": 78, "band_gap_eV": 1.58, "band_gap_with_spin_orbit_eV": 1.57, "magnetic_order": "none"}, "notes_on_the_results": {"notes": ["With 2% less and more volume (steps of 0.02 in ln V), and the shape and atoms relaxed, the pressure changes by +0.49 and −0.41 GPa, which is a bulk modulus of 22.4 GPa. Each 1% of volume changes a by 0.74%, b by 0.07% and c by 0.20%.", "The r²SCAN gap changes by −118 meV when squeezed and by +116 meV when stretched, so dE/d ln V is 5.84 eV and dE/dP is −260.5 meV per GPa.", "The least direct gap changes by −100 meV when squeezed and by +98 meV when stretched, so its dE/d ln V is 4.94 eV and its dE/dP is −220.4 meV per GPa."]}, "run_times": {"this_property": ["r²SCAN relaxation in a fixed cell, 6 runs (24 atoms, 100 k-points): from 17 s (2 steps) to 29 s (5 steps) on 16 vCPUs (AMD EPYC), summing to 2.3 min.", "r²SCAN single point with band energies, 3 runs (24 atoms, 24 k-points, bands at 35 k-points): 6 to 10 s each on 16 vCPUs (AMD EPYC), summing to 24 s.", "Together these used 43 vCPU-minutes."]}}